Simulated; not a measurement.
{"formula": "SrMg7Ag5", "space_group": "Imm2", "property": "orbital make-up of the electronic states", "method": {"name": "r²SCAN, with Löwdin's projections of the states", "program": "our DFT code", "known_error": "In our tests on 61 crystals, our DFT code and VASP agreed within 0.05 eV on a centre and 1 point on a share nine times in ten, but another choice of orbitals often changes a share by 10 to 60% of itself, and typically moves a centre by 0.1 eV, or by 0.3 for an early metal's d and 0.7 for a metal's p."}, "notes": ["Our DFT code projects the states on free atoms' orbitals, made orthogonal by Löwdin's method, and our own script averages over energy, so counts and shares are approximate.", "A shell's centre is the mean energy of the middle 80% of its filled states, over all its element's atoms, and its marks are the means around their 10% and 90% points. Its count includes its share of the bonds, so a formally empty shell has one too.", "Energies are from the Fermi level, and states are counted down to −12 eV. A shell may have gaps between its marks, so its centre is a mean and needn't be a level. Weight in a distant band can pull a mark far out, and the centre too.", "Densities of states are of both spins, and are converged to about 5%, except beside narrow peaks and in dips. Those at the Fermi level are averaged over about 0.1 eV, so beside a steep edge they take in its tail.", "The empty d shell of Sr is projected on for the shares, and not for the counts.", "The d shell of Sr is wide enough to take in part of the neighbours' states, so its weight at the Fermi level can be too high."], "caution": "Some of these results are doubtful; see the notes after them.", "structure": {"cell": {"a": 5.654, "b": 9.897, "c": 9.788}, "sites": [["Sr", "2a", 0, 0, 0], ["Mg", "2a", 0, 0, 0.3393], ["Mg", "2a", 0, 0, 0.6455], ["Mg", "2b", 0, 0.5, 0.2657], ["Mg", "4d", 0, 0.2874, 0.4978], ["Mg", "4d", 0, 0.3492, 0.9813], ["Ag", "2b", 0, 0.5, 0.7127], ["Ag", "8e", 0.2487, 0.2542, 0.2432]], "relaxed_in": "r²SCAN", "starting_structure": "a calculated one from the Alexandria database"}, "values": {"filled_shells": {"Ag 4d": {"electrons_per_atom": 9.9, "centre_eV": -5.16, "lower_mark_eV": -6.0, "upper_mark_eV": -4.3}}, "states_at_the_fermi_level_per_eV_per_atom": 0.43, "mean_states_per_eV_per_atom_in_ranges_from_the_fermi_level": {"−1.5 to 0 eV": 0.37, "−0.3 to 0 eV": 0.43, "0 to 0.3 eV": 0.45, "0 to 1.5 eV": 0.36}, "shares_at_the_fermi_level_percent": {"Sr 4d": 20, "Ag 4d": 3, "the rest": 77}, "states_at_the_fermi_level_per_eV_per_atom_of_its_element": {"Sr 4d": 1.09, "Ag 4d": 0.037}}, "ground_state": {"method": "r²SCAN", "program": "our DFT code", "energy_above_hull_meV_per_atom": 41, "magnetic_order": "none"}, "notes_on_the_results": {"notes": ["Within 1.5 eV of the Fermi level the density of states, per eV and atom and averaged over about 0.1 eV, is highest (0.47) at +0.15 eV. Within 1.5 eV of the Fermi level it is lowest (0.24) at +1.10 eV.", "The rest of the states lies in shells that aren't named, such as most elements' outer s, or in no orbital, as between the atoms. At the Fermi level it is so large that the named shells are a poor description. Most metals' empty p shells aren't projected on, so their neighbours' counts and shares take in part of that weight."]}, "run_times": {"this_property": ["Our DFT code, r²SCAN single point with density of states, 2 runs (13 atoms, 7×7×7 k-mesh, 14×14×14 k-mesh for the density of states): 84 s to 3.2 min each on 16 vCPUs.", "Of these, the runs added for the analysis of the shells (methods run: r²SCAN) used 51 vCPU-minutes.", "Of these, the runs added for the analysis of the Fermi level (methods run: r²SCAN) used 22 vCPU-minutes.", "A calculation may also rest on runs that weren't added for it."]}}